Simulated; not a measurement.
{"formula": "NbTe5", "space_group": "Cmcm", "property": "Bader charges", "method": {"name": "r²SCAN+rVV10, with Bader's analysis of the density", "program": "our DFT code", "known_error": "In our tests on over 100 crystals, our DFT code's and VASP's mean charges of an element differed by 0.01 e in the median, and by about 0.3 e at most, in perchlorates, where our DFT code's match a calculation with all the electrons."}, "notes": ["Sites are numbered by element in the order of the structure's list, and are given only where an element's atoms differ by 0.05 e or more.", "A Bader charge is not an oxidation state: in a salt it's usually smaller, and in an alloy it also counts how the atoms share the space.", "Our own script averages the atoms' charges, and gives any maximum of the density on a bond between two like atoms of a non-metal or metalloid to those atoms.", "Electrons between the atoms, as in an electride, count as an atom's unless the density has a maximum there.", "The values leave out spin–orbit coupling."], "caution": "The crystal's structure or ground state is in some doubt; see the notes after the results.", "values": {"mean_charges_e": {"Nb": 1.27, "Te": -0.25}, "charges_of_unlike_sites_e": {"Te1": -0.41, "Te2": -0.15, "Te3": -0.28}, "mean_basin_volumes_Å3": {"Nb": 15.2, "Te": 35.2}}, "structure": {"cell": {"a": 3.86, "b": 14.528, "c": 13.798}, "sites": [["Nb", "4c", 0, 0.1969, 0.25], ["Te", "4c", 0, 0.8435, 0.25], ["Te", "8f", 0, 0.2949, 0.0678], ["Te", "8f", 0, 0.421, 0.6522]], "relaxed_in": "r²SCAN+rVV10", "starting_structure": "a calculated one from the Open Quantum Materials Database"}, "ground_state": {"method": "r²SCAN+rVV10", "program": "our DFT code", "energy_above_hull_meV_per_atom": 62, "magnetic_order": "antiferromagnetic"}, "notes_on_the_results": {"notes": ["The remaining notes are on the crystal's structure and ground state.", "Only some starts reach its moments, and DFT often gives such a metal moments that the real one lacks, so this one's may not be real."]}, "run_times": {"this_property": ["Our DFT code, r²SCAN+rVV10 single point with Bader charges (24 atoms, 160 k-points, spin-polarised): 4.0 min on 16 vCPUs (AMD EPYC)."]}}